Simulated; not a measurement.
{"formula": "Ga2Se2S", "space_group": "Cc", "property": "electronic permittivity and Born charges", "method": {"name": "HSE06 perturbation theory, with the ions held, on the structure from r²SCAN", "program": "dft", "known_error": "In our tests of HSE06 on 19 crystals without moments, the electronic permittivity was typically 2% from the measured one, and at worst 35% too low."}, "notes": ["The indices and the reflectance, at normal incidence, hold well below the gap and above the vibrations, and the polarisability is by Clausius and Mossotti's relation. A single permittivity is a mean over directions, and the single index and the reflectance follow from the mean electronic permittivity. The principal indices are listed lowest first, and the birefringence is their spread.", "Tensors have x along a and y in the plane of a and b, and a Born tensor is that of the atom at its site's listed position, with a row for each direction of the field. An element's sites are numbered in the structure's order.", "The structure's stability wasn't tested in HSE06.", "The remaining notes are on the crystal's structure and ground state.", "The gap in r²SCAN is typically 20 to 30% too narrow, by our tests."], "caution": "Some of these results are doubtful; see the notes after them.", "structure": {"cell": {"a": 11.644, "b": 6.607, "c": 7.24, "beta": 120.56}, "sites": [["Ga", "4a", 0, 0.0718, 0], ["Ga", "4a", 0.1558, 0.4101, 0.482], ["Se", "4a", 0.2063, 0.0881, 0.6332], ["Se", "4a", 0.3614, 0.3937, 0.1094], ["S", "4a", 0.0328, 0.4127, 0.107]], "relaxed_in": "r²SCAN", "starting_structure": "a calculated one from the Open Quantum Materials Database"}, "values": {"electronic_permittivity": 6.14, "refractive_index": 2.48, "principal_refractive_indices": [2.44, 2.474, 2.517], "birefringence": 0.077, "reflectance_below_the_gap": 0.18, "electronic_polarisability_Å3_per_formula_unit": 18.1, "electronic_permittivity_tensor": [[5.97, 0, -0.07], [0, 6.12, 0], [-0.07, 0, 6.32]], "born_charges_e": [{"site": "Ga1", "mean": 2.66, "tensor": [[2.62, 0.53, 0.08], [-0.59, 2.56, 0.3], [-0.2, 0.17, 2.81]]}, {"site": "Ga2", "mean": 2.68, "tensor": [[2.62, 0.62, -0.39], [-0.55, 2.64, 0.18], [-0.02, 0.48, 2.77]]}, {"site": "Se1", "mean": -1.52, "tensor": [[-1.44, -0.59, -0.16], [-0.54, -1.99, 0.03], [-0.2, -0.13, -1.13]]}, {"site": "Se2", "mean": -1.69, "tensor": [[-2.18, 0.17, -0.09], [0.1, -0.81, 0.4], [0.03, 0.55, -2.07]]}, {"site": "S", "mean": -2.13, "tensor": [[-1.61, -0.64, 0.56], [-0.59, -2.41, -0.1], [0.39, -0.21, -2.38]]}]}, "ground_state": {"method": "r²SCAN", "program": "dft", "energy_above_hull_meV_per_atom": 15, "magnetic_order": "none"}, "notes_on_the_results": {"notes": ["Those differ slightly, which adds to the error of any difference between the runs, and can by itself fail a check.", "The field's k-mesh was a little too coarse. So HSE06's response is corrected by two thirds of the change that r²SCAN shows from that mesh to a converged one, since HSE06's electronic permittivity changed by about that share in our tests. Uncorrected, the mean electronic permittivity is 5.97.", "The remaining notes are on the crystal's structure and ground state.", "Another structure of this formula, one from OQMD in space group Cc too but with its atoms arranged differently, lies 11 meV per atom below the crystal."]}, "run_times": {"this_property": ["HSE06 single point (10 atoms, 3×3×3 k-mesh): 54 s on 16 vCPUs (Intel Xeon).", "HSE06 DFPT permittivity and Born charges with their ground state (10 atoms, 3×3×3 k-mesh): 18 min on 16 vCPUs (Intel Xeon).", "r²SCAN DFPT permittivity and Born charges with their ground state (10 atoms, 3×3×3 k-mesh): 66 s on 16 vCPUs (Intel Xeon).", "r²SCAN DFPT permittivity and Born charges with their ground state (10 atoms, 4×4×4 k-mesh, 6×6×6 k-mesh for the density and further k-points of its own for the field's response): 86 s on 16 vCPUs (Intel Xeon).", "Together these used 5.7 vCPU-hours."]}}